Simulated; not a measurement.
{"step": "Al(acac)(CH3)* → Al(CH3)* + acac*", "abbreviations": {"acac": "acetylacetonate, C5H7O2"}, "face": "RhAl(110)", "about": "Part of a network of reactions for the thermal atomic layer deposition of RhAl on itself. The slab was cut from the crystal at rev-vdW-DF2's lattice (a = 2.990 Å), and is 6.4 Å thick, with its lowest 50% of atoms held and Al and Rh outermost. In rev-vdW-DF2 it had the lowest surface energy of 8 endings of 5 low-index faces that aren't polar, each in its smallest cell, at chemical potentials midway between those of the film's equilibria with its two neighbouring solids. In rev-vdW-DF2's tests of this slab with Cl, CO and an adatom, a finer k-mesh than the energies' moved an energy of adsorption by up to 0.04 eV (2.3%), a wider cell (where the site was the same) by 0.009 eV (0.5%), and more held layers by 0.06 eV (3.7%), where the percentages are of those energies' mean size.", "method": "Plane-wave PAW DFT in our DFT code. rev-vdW-DF2 made the structures and vibrations, from starts that learned potentials proposed, and r²SCAN+rVV10, optB88-vdW and RPBE are single points on those structures. optB88-vdW is close kin to rev-vdW-DF2, so their agreement shows little, and RPBE has no dispersion, so it binds large fragments too weakly. A star marks what is adsorbed. Each fragment is alone in its cell on a clean face, where a film that grows is crowded and rough. Energies are electronic, with no zero-point energy unless they say so. The slab is Al32Rh32, with its lowest 32 atoms held, in a cell of 1.01 nm² by 25 Å, with a dipole correction. Its k-mesh is 2×2 shifted for structures and 3×3 for energies, which are extrapolated from a Gaussian smearing of 0.2 eV. Each energy had a search for lower electronic states. rev-vdW-DF2's also tested for a magnet, and the other methods have spin only where it found one. Wavenumbers are with the slab held still, so by the reduced mass the stretch of a bond to one of its atoms is too low, by up to about half where that atom is much the lighter. Reactants and products are each at their lowest found, and apart, from runs that aren't among those timed here. Atoms count as bonded within 1.22 times the sum of their covalent radii plus 0.1 Å, and hollows of different stacking aren't told apart.", "search": "The learned potential PET-MAD began 32 scans, and refined the lowest, which it also tried at 24 other places. Another learned potential climbed from 32 copies of the lowest tops. DFT tried 2 of the lowest paths, and a lower one may exist. Moves between sites and conformers are taken to be faster than the step. One calculator jumped between all these structures, which is the likely cause of any warning on its trajectory's energy.", "known_errors": ["Against 15 barriers of small molecules on Ru, Rh, Ir and NiAl, derived from measurements (three are those of functionals that match molecular beams, one of them RPBE), the mean absolute error was 0.41 eV (46% of the mean size) in rev-vdW-DF2, 0.50 (55%) in r²SCAN+rVV10, 0.35 (39%) in optB88-vdW and 0.16 (18%) in RPBE. On average rev-vdW-DF2 put the 7 from the gas 0.56 eV (77%) too low, the 5 splittings on the surface 0.29 eV (31%) too low and the 3 recombinations 0.28 eV (22%) too high. In rev-vdW-DF2, 29 differences between them of over 0.2 eV (0.87 on average) were 58% off, and 86% had the right sign. So rev-vdW-DF2 missed our pass mark (0.2 eV and 25%, with differences under 50% off and 85% right in sign). RPBE met it. Trends between faces are barely tested. No measured case had a halogen, a precursor or a large ligand, or was on Mo or a silicide.", "In all 26 whole reactions that were checked against tabulated enthalpies (of metal halides, carbonyls and RuO₄), all four methods put the way from the gaseous precursor to the film too far uphill, by a mean 1.6 to 1.9 eV a molecule (47% to 57% of the mean size). Their spread doesn't show this error, and how it's shared among the steps is unknown.", "A random 162 steps were searched again on PET-MAD alone, about three times as hard and from another seed. In rev-vdW-DF2 its top was over 0.1 eV lower (about 14% of a typical barrier) in 24, and that much higher in 11. Only 10 of the lower ones were converged saddles that lead to the products, and those were at most 0.5 eV lower.", "As a test of the program alone, VASP made r²SCAN+rVV10 single points on the same structures for 1099 steps of smaller fragments without spin. Its barriers differed from our DFT code's by a mean 0.004 eV (0.6% of their mean size), and by at most 0.03."], "outcome": "The top is a saddle that was converged on DFT's forces, with a negative curvature along its mode. DFT relaxations from its two sides gave the structures before and after it. Those could stop at 0.05 eV/Å, so either may be a shelf and no true minimum.", "reaction_energy_eV": {"rev-vdW-DF2": 0.87, "r²SCAN+rVV10": 0.91, "optB88-vdW": 0.94, "RPBE": 0.6, "range": "0.34 eV, 41% of their mean size (0.07 eV without RPBE)", "signs": "agree"}, "in_rev-vdW-DF2": {"apart": {"Al(acac)(CH3)*": "Al to 2 Al and 1 Rh; C to 1 Rh (×3); O to 1 Al (×2)", "Al(CH3)*": "Al to 2 Al and 2 Rh", "acac*": "O to 1 Al; C to 1 Rh (×2); O to 1 Al and 1 Rh"}, "along_the_path": {"before": {"eV_against_the_top_on_the_structures_mesh": -1.21, "parting_Al1–O11_Å": 1.86, "bonded": "Al to 1 Rh"}, "top": {"eV_against_the_top_on_the_structures_mesh": 0.0, "parting_Al1–O11_Å": 2.58, "bonded": "Al to 2 Al and 2 Rh; O to 1 Al (×2)"}, "after": {"eV_against_the_top_on_the_structures_mesh": -0.29, "parting_Al1–O11_Å": 3.62, "bonded": "Al to 2 Al and 2 Rh; O to 1 Al (×2)"}}, "at_the_top": {"bonds_to_the_slab_Å": {"Al1–Rh(s)": [2.35, 2.83], "Al1–Al(s)": [2.96, 3.0], "O11–Al(s)": [1.97], "O19–Al(s)": [1.95]}, "own_bonds_Å": {"Al1–C2": 1.96, "C6–C10": 1.5, "C10–O11": 1.3, "C10–C12": 1.4, "C12–C14": 1.41, "C14–C15": 1.5, "C14–O19": 1.3}, "bader_charge_e": 0.05, "bader_charges_e": {"Al1": 1.78, "C2": -0.73, "C6": 0.0, "C10": 0.72, "O11": -1.33, "C12": -0.04, "C14": 0.73, "C15": 0.0, "O19": -1.33}, "work_function_eV": {"clean": 5.05, "with_it": 3.75}, "d_band_centre_of_the_bonded_atoms_when_clean_eV": -1.61, "largest_move_of_a_slab_atom_Å": 0.32, "wavenumbers_cm-1": "157i 25i 40 48 68 77 88 91 121 122 134 140 168 184 191 246 280 361 416 486 523 616 621 623 637 656 801 922 925 993 1001 1004 1010 1166 1176 1244 1316 1338 1343 1392 1394 1401 1402 1413 1422 1476 1510 2883 2888 2935 2975 2976 3003 3023 3049 3049 3106", "structure_Å": "Al1 0.00 0.00 1.87; C2 0.19 0.30 3.80; H3 -0.40 1.18 4.09; H4 -0.14 -0.56 4.40; H5 1.25 0.51 4.03; C6 -4.10 -1.52 3.68; H7 -4.83 -1.69 2.86; H8 -4.34 -2.17 4.53; H9 -4.23 -0.46 3.97; C10 -2.73 -1.73 3.14; O11 -2.37 -0.97 2.14; C12 -1.90 -2.74 3.67; H13 -2.29 -3.28 4.53; C14 -0.69 -3.22 3.13; C15 -0.06 -4.46 3.67; H16 0.99 -4.26 3.92; H17 -0.04 -5.22 2.87; H18 -0.59 -4.86 4.55; O19 -0.09 -2.66 2.13; Al(s) -1.40 1.75 -0.06; Al(s) 2.17 -0.78 -0.05; Rh(s) -0.45 -0.70 -0.32; Rh(s) 1.20 1.64 -0.10; Al(s) -3.03 -0.69 0.31; Al(s) 0.41 -3.14 0.31"}}, "run_times": ["a search for a fragment's poses with the learned potential PET-MAD (83 atoms): 327 s on 16 vCPUs (AMD EPYC).", "a search for a step's saddles with the learned potential PET-MAD (83 atoms): 1,594 s on 16 vCPUs (AMD EPYC).", "rev-vdW-DF2 search for a saddle and its ends in our DFT code, with the learned potential PET-MAD choosing the steps, 2 runs (83 atoms): 322 to 1,324 s each on 16 vCPUs (AMD EPYC).", "rev-vdW-DF2 relaxation of a slab in our DFT code (64 atoms): 21 s on 16 vCPUs (AMD EPYC).", "rev-vdW-DF2 single point on a slab in our DFT code, with a search for lower electronic states, 3 runs (64 to 83 atoms): 12 to 180 s each on 16 vCPUs (AMD EPYC).", "r²SCAN+rVV10 single point on a slab in our DFT code, with a search for lower electronic states, 2 runs (64 to 83 atoms): 72 to 146 s each on 16 vCPUs (AMD EPYC).", "optB88-vdW single point on a slab in our DFT code, with a search for lower electronic states, 2 runs (64 to 83 atoms): 21 to 34 s each on 16 vCPUs (AMD EPYC).", "RPBE single point on a slab in our DFT code, with a search for lower electronic states, 2 runs (64 to 83 atoms): 18 to 34 s each on 16 vCPUs (AMD EPYC).", "searches for saddles and their ends with a learned potential, and not DFT (83 atoms): 25 s on one shared H100.", "rev-vdW-DF2 force constants of an adsorbate by finite differences in our DFT code, 4 runs (83 atoms): 231 to 379 s each on 16 vCPUs (AMD EPYC)."]}